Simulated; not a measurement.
{"formula": "C24H38Cu4I6N4O4", "space_group": "P-1", "property": "point defect", "of": {"defect": "C vacancy", "site_is_one_of": [["C", "2i", 0.0007, 0.3568, 0.2629], ["C", "2i", 0.0589, 0.9166, 0.7163], ["C", "2i", 0.0756, 0.4379, 0.1839], ["C", "2i", 0.111, 0.2363, 0.892], ["C", "2i", 0.149, 0.3627, 0.0002], ["C", "2i", 0.2025, 0.9902, 0.7965], ["C", "2i", 0.224, 0.2038, 0.2839], ["C", "2i", 0.2942, 0.055, 0.2291], ["C", "2i", 0.3054, 0.0095, 0.1164], ["C", "2i", 0.3542, 0.9625, 0.2888], ["C", "2i", 0.372, 0.8714, 0.0679], ["C", "2i", 0.4286, 0.7852, 0.1328]]}, "method": {"name": "r²SCAN+rVV10 supercell at one k-point, searched from several starting structures in PBEsol, corrected for its size, and set against HSE06's band edges", "program": "VASP 6.6.1, with our DFT code for the band edges and the permittivity, and pydefect 0.10.1 for the correction"}, "notes": ["Only the nearest neighbours are listed, so longer bonds may be left out.", "The remaining notes are on the crystal's structure and ground state.", "r²SCAN binds monovalent Cu in halides too weakly against divalent Cu and the metal, by 0.3 to 0.5 eV for each Cu atom in our tests against measurement. So it makes the real CuCl, CuBr and CuI unstable, and halides with less Cu too stable.", "r²SCAN+rVV10 puts Cu's and Ag's filled d levels too high, so such a compound's gap is typically 0.6 to 1.1 eV too narrow, and can close."], "caution": "Some of these results are doubtful; see the notes after them.", "structure": {"cell": {"a": 8.395, "b": 8.788, "c": 12.828, "alpha": 106.84, "beta": 91.91, "gamma": 96.63}, "sites": [["N", "2i", 0.053, 0.1937, 0.2414], ["N", "2i", 0.4223, 0.8301, 0.242], ["H", "2i", -0.0083, 1.0091, 0.703], ["H", "2i", 0.0183, 0.7787, 0.1313], ["H", "2i", 0.0179, 0.5454, 0.189], ["H", "2i", 0.0365, 0.4249, 0.3476], ["H", "2i", 0.047, 0.1478, 0.1575], ["H", "2i", 0.0946, 0.848, 0.6373], ["H", "2i", 0.1299, 0.6594, 0.7495], ["H", "2i", 0.1305, 0.4797, 0.9903], ["H", "2i", 0.1771, 0.2766, 0.8303], ["H", "2i", 0.2051, 0.4752, 0.2035], ["H", "2i", 0.2234, 0.2265, 0.3719], ["H", "2i", 0.266, 0.8983, 0.8152], ["H", "2i", 0.2628, 0.0796, 0.0665], ["H", "2i", 0.2753, 0.3697, 0.0284], ["H", "2i", 0.2848, 0.0604, 0.7583], ["H", "2i", 0.2921, 0.3063, 0.2668], ["H", "2i", 0.3493, 0.9956, 0.377], ["H", "2i", 0.382, 0.83, 0.9805], ["H", "2i", 0.482, 0.6765, 0.0977], ["Cu", "2i", 0.4066, 0.4687, 0.5729], ["Cu", "2i", 0.4763, 0.2875, 0.6715], ["C", "2i", 0.0007, 0.3568, 0.2629], ["C", "2i", 0.0589, 0.9166, 0.7163], ["C", "2i", 0.0756, 0.4379, 0.1839], ["C", "2i", 0.111, 0.2363, 0.892], ["C", "2i", 0.149, 0.3627, 0.0002], ["C", "2i", 0.2025, 0.9902, 0.7965], ["C", "2i", 0.224, 0.2038, 0.2839], ["C", "2i", 0.2942, 0.055, 0.2291], ["C", "2i", 0.3054, 0.0095, 0.1164], ["C", "2i", 0.3542, 0.9625, 0.2888], ["C", "2i", 0.372, 0.8714, 0.0679], ["C", "2i", 0.4286, 0.7852, 0.1328], ["O", "2i", 0.0468, 0.3247, 0.0782], ["O", "2i", 0.158, 0.0875, 0.898], ["I", "2i", 0.1831, 0.2172, 0.5762], ["I", "2i", 0.3266, 0.6763, 0.4859], ["I", "2i", 0.4335, 0.5751, 0.8034]], "relaxed_in": "r²SCAN+rVV10", "starting_structure": "a measured one from the Crystallography Open Database"}, "values": {"stable_charges": null, "transition_levels": null, "formation_energy_with_fermi_level_at_valence_band_top_eV": null, "formation_energy_with_fermi_level_in_mid_gap_eV": null}, "ground_state": {"method": "r²SCAN+rVV10", "program": "our DFT code", "energy_above_hull_meV_per_atom": 188, "magnetic_order": "none"}, "notes_on_the_results": {"notes": ["Charges from +2 to −2 were calculated, in a supercell of 160 atoms whose images lie 11.4 Å apart. There, at one mean-value k-point, away from Γ, VASP relaxed 16 defect structures with PBEsol, and then, with r²SCAN+rVV10, the best at each charge that the defect held. A relaxation stops, often at its first step in the second functional, once it is predicted to gain under 4 meV more in the first or 8 meV in the second, and that gain is counted. One that runs out of steps may have up to 50 meV left. The size correction (after Kumagai and Oba) uses a static permittivity of 4.2 to 4.7 by axis. Of the twelve sites that C has, only three were calculated.", "The band edges are HSE06's, by our DFT code, 2.7 eV apart. Aligned by the mean electrostatic potential, HSE06's valence-band top lies 0.73 eV below r²SCAN+rVV10's, and its conduction-band bottom 0.36 eV above r²SCAN+rVV10's, whose gap is 1.61 eV with the supercell's settings. These values leave out spin–orbit coupling, which narrows the ground state's gap by 0.04 eV. Unless it is said below, a deep level stays put while those edges move, so its depth changes by that edge's shift.", "The defect's levels aren't settled, since at a charge of +1, 0 and −2 a run didn't finish or didn't settle.", "The study goes on without counting those runs of the defect, so none of the numbers below is settled. That leaves no calculated state at a charge of +1, though one there may be stable. It may lie far lower, so any formation energy below may be far too high, and any charge beyond those that were calculated is a guess. The states that are counted give no level in the gap.", "At a charge of 0, one H atom nearby moves 1.5 Å, into the empty site, and then has 1 C at 1.09 Å, while one other H atom moves 1.5 Å, and 4 atoms have between them formed 1 H–O bond of 0.97 Å and 1 C–H bond of 1.09 Å.", "Formation energy, not settled: −0.33 eV with the Fermi level in mid-gap (−0.33 eV at the valence-band top and −0.33 eV at the conduction-band bottom), with a chemical potential, counted from the element at 0 K, of 0.00 eV for C, in equilibrium with elemental C, elemental Cu, solid CH₄ from the Materials Project and solid Cu₄I₅ from OQMD. By these energies the crystal can't form from H₂, I₂, N₂ and O₂ at 1000 K and 1 bar (−0.71 eV for H, −1.06 eV for I, −1.03 eV for N and −1.10 eV for O), so, of the growths that its competing phases allow, the one that needs the least of those gases is taken, whether or not it is the best. Where the energy is below zero, the defect would form until it had moved the Fermi level. These energies put the crystal 188 meV per atom above its competing phases of other formulas, so it is taken as level with them, which narrows the chemical potentials' range or fixes them.", "At a charge of +1, 0 and −2 at least one starting structure didn't settle, or rearranged the whole cell, and is left out. It didn't settle on every site, so a lower one may have been missed."], "on_the_method": {"known_error": "This sort of defect wasn't checked systematically, but donors' levels deeper than 0.1 eV were 0.4 eV from measured ones on average, and anion vacancies' 0.6 eV; formation energies were 0.5 eV off for Schottky and Frenkel pairs, nearly all in halides, and a like calculation of neutral oxygen vacancies was 0.8 eV off."}}, "run_times": {"this_property": ["Our DFT code, r²SCAN single point, 2 runs (80 atoms): 13 s (12 k-points) and 37 s (60 k-points) on 16 vCPUs (AMD EPYC).", "Our DFT code, r²SCAN single point with band energies, 3 runs (80 atoms): from 13 s (24 k-points, bands at 4 k-points) to 58 s (12 k-points, bands at 84 k-points) on 16 vCPUs (AMD EPYC), summing to 2.0 min.", "Our DFT code, HSE06 single point with band energies (80 atoms, 8 k-points, bands at 4 k-points): 9.7 min on 32 vCPUs (Intel Xeon).", "Our DFT code, r²SCAN DFPT Γ-point phonons, permittivity and Born charges with their ground state (80 atoms, 18 k-points, further k-points of its own for the field's response): 5.0 min on 16 vCPUs (AMD EPYC).", "pydefect, finite-size charge corrections, 13 runs: 2 to 4 s each on 4 vCPUs, summing to 33 s.", "Its runs, timed or not, include those on the perfect crystal, and any on an element, but not those behind its hull of competing phases."]}}